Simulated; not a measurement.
{"formula": "Hf3SiO8", "space_group": "P-43m", "property": "Seebeck coefficient against doping and temperature", "of": {"carriers": "electrons"}, "method": {"name": "Boltzmann equation at a constant relaxation time, on HSE06's bands with spin–orbit coupling, as our own script fitted them to its levels and r²SCAN's", "program": "The DFT code and BoltzTraP2 26.3.1"}, "notes": ["BoltzTraP2 interpolated the bands from 65 k-points that symmetry leaves distinct, and misses further points near the edges by about 1 meV.", "Each mass is that of one parabolic band with as many electrons and the same conductivity or Seebeck coefficient.", "While one sign of carrier conducts, the coefficient depends on how the relaxation time changes with energy, and not on its length. The second set of values has scattering in proportion to the density of states, which in doped crystals missed measurements by more, nearly always falling short, and sometimes had the wrong sign.", "Doping only moves the Fermi level in the static crystal's bands, which is crude at 10²¹ per cm³. Phonon drag and polarons are left out, and whether the crystal can be so doped or so heated isn't calculated.", "The remaining notes are on the crystal's structure and ground state.", "The gap in r²SCAN is typically 20 to 30% too narrow, by our tests."], "caution": "Some of these results are doubtful; see the notes after them.", "structure": {"cell": {"a": 4.998}, "sites": [["Hf", "3c", 0, 0.5, 0.5], ["Si", "1a", 0, 0, 0], ["O", "4e", 0.193, 0.193, 0.193], ["O", "4e", 0.6957, 0.6957, 0.6957]], "relaxed_in": "r²SCAN", "starting_structure": "a calculated one from the Alexandria database"}, "values": {"net_doping_per_cm3": [1e+18, 1e+19, 1e+20, 1e+21], "seebeck_coefficient_microvolt_per_K": {"300 K": [-650, -452, -257, -96], "600 K": [-741, -542, -346, -162], "900 K": [-790, -592, -394, -202]}, "seebeck_coefficient_with_scattering_by_density_of_states_microvolt_per_K": {"300 K": [-598, -400, -208, -55], "600 K": [-681, -483, -287, -105], "900 K": [-730, -532, -335, -144]}, "conductivity_over_relaxation_time_1e18_per_ohm_m_s": {"300 K": [0.012, 0.12, 1.2, 11], "600 K": [0.011, 0.11, 1.1, 10], "900 K": [0.0094, 0.094, 0.93, 8.7]}, "fermi_level_above_the_conduction_band_bottom_eV": {"300 K": [-0.13, -0.07, -0.01, 0.1], "600 K": [-0.32, -0.2, -0.08, 0.07], "900 K": [-0.54, -0.36, -0.18, 0.02]}, "conductivity_mass_in_electron_masses": {"300 K": [2.3, 2.3, 2.3, 2.5], "600 K": [2.5, 2.5, 2.6, 2.7], "900 K": [3.0, 3.0, 3.0, 3.2]}, "seebeck_mass_in_electron_masses": {"300 K": [3.4, 3.4, 3.3, 3.4], "600 K": [3.4, 3.4, 3.4, 3.4], "900 K": [3.3, 3.3, 3.3, 3.3]}, "highest_power_factor_over_relaxation_time_1e10_W_per_m_K2_s": {"300 K": 11, "600 K": 27, "900 K": 36}, "doping_at_that_power_factor_per_cm3": {"300 K": 5e+20, "600 K": 1e+21, "900 K": 1e+21}, "seebeck_coefficient_at_that_power_factor_microvolt_per_K": {"300 K": -136, "600 K": -162, "900 K": -202}, "gap_of_these_bands_eV": 6.03}, "ground_state": {"method": "r²SCAN", "program": "dft", "energy_above_hull_meV_per_atom": 69, "magnetic_order": "none"}, "notes_on_the_results": {"notes": ["The bands are r²SCAN's, corrected by a fit to HSE06's own levels at 36 k-points. Near the edges the fit misses a point that is left out of it by about 2 meV, on average.", "The bands have a gap of 6.03 eV, against a gap of 4.80 eV in r²SCAN with spin–orbit coupling.", "Within 0.3 eV of their bottom, the conduction bands have minima at Γ (one valley, shared by 2 bands).", "The highest power factor is sought among the dopings of 10¹⁷ to 10²¹ per cm³ that give the coefficient the carriers' own sign, and leave the Fermi level within 0.5 eV of the gap. At 600 and 900 K it is still rising at one of those limits."], "on_the_method": {"known_error": "In our only tests with gaps over 1 eV in r²SCAN, on three oxides and TiCoSb, whose gaps reach 2.2 eV, it fell short of all 14 measured coefficients, typically by a third."}}, "run_times": {"this_property": ["r²SCAN+SOC single point with band energies, 2 runs (12 atoms, 5×5×5 k-mesh): 13 s (bands at 28 k-points) and 29 s (bands at 80 k-points) on 16 vCPUs (AMD EPYC).", "r²SCAN+SOC single point with band energies (12 atoms, 5×5×5 k-mesh, bands at 6 k-points): 11 s on 4 vCPUs (AMD EPYC).", "Gaussian-process model of a hybrid's correction to the bands, 3 runs: 1 to 2 s each on 4 vCPUs (AMD EPYC), summing to 5 s.", "HSE06+SOC single point with band energies, 2 runs (12 atoms, 32 k-points, light settings): 2.3 min (bands at 12 k-points) and 2.6 min (bands at 18 k-points) on 16 vCPUs (AMD EPYC).", "BoltzTraP2, band interpolation and Boltzmann transport (12 atoms, 18 bands, 65 irreducible k-points): 9 s on 4 vCPUs (AMD EPYC).", "BoltzTraP2, band interpolation and search for valleys (12 atoms, 18 bands, 65 irreducible k-points): 3 s on 4 vCPUs (AMD EPYC).", "Together these used 92 vCPU-minutes."]}}